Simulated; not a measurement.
{"formula": "LaMoN3", "space_group": "C2/c", "property": "band gap under pressure", "method": {"name": "r²SCAN, from cells of slightly less and more volume with the shape and atoms relaxed, at 0 K", "program": "dft", "known_error": "In our tests of r²SCAN on nine mostly stiff crystals without moments, the gap's dE/d ln V was on average 1.0 eV from the measured one and its dE/dP 7 meV per GPa, though a soft crystal's error per GPa can be many times that."}, "notes": ["The remaining notes are on the crystal's structure and ground state.", "The gap in r²SCAN is typically 20 to 30% too narrow, by our tests."], "caution": "Some of these results are doubtful; see the notes after them.", "structure": {"cell": {"a": 10.797, "b": 10.099, "c": 6.294, "beta": 107.72}, "sites": [["La", "4e", 0, 0.0927, 0.25], ["La", "4e", 0, 0.6833, 0.25], ["Mo", "8f", 0.2093, 0.4102, 0.2539], ["N", "8f", 0.1149, 0.112, 0.6545], ["N", "8f", 0.1333, 0.2594, 0.1453], ["N", "8f", 0.1506, 0.4778, 0.4986]], "relaxed_in": "r²SCAN", "starting_structure": "a calculated one from the Materials Project"}, "values": {"gap_slope_with_pressure_meV_per_GPa": -7.1, "gap_slope_with_log_volume_eV": 0.6, "least_direct_gap_slope_with_log_volume_eV": 0.48, "hydrostatic_bulk_modulus_GPa": 83.6}, "ground_state": {"method": "r²SCAN", "program": "dft", "energy_above_hull_meV_per_atom": 0, "band_gap_eV": 2.41, "magnetic_order": "none"}, "notes_on_the_results": {"notes": ["With 2% less and more volume (steps of 0.02 in ln V), and the shape and atoms relaxed, the pressure changes by +1.83 and −1.51 GPa, which is a bulk modulus of 83.6 GPa. Each 1% of volume changes a by 0.37%, b by 0.36% and c by 0.44%, and the angles too.", "The r²SCAN gap changes by −9 meV when squeezed and by +15 meV when stretched, so dE/d ln V is 0.60 eV and dE/dP is −7.1 meV per GPa. The two sides differ, so that slope is rough.", "The least direct gap changes by −7 meV when squeezed and by +12 meV when stretched, so its dE/d ln V is 0.48 eV and its dE/dP is −5.7 meV per GPa. The two sides differ, so that slope is rough.", "A slope of under 1 eV in the volume is within the method's error, so even its sign is unsure."]}, "run_times": {"this_property": ["r²SCAN relaxation in a fixed cell, 9 runs (20 atoms, 120 k-points): from 15 s (1 step) to 28 s (6 steps) on 16 vCPUs (AMD EPYC), summing to 3.4 min.", "r²SCAN single point with band energies, 3 runs (20 atoms, 36 k-points, bands at 53 k-points): 10 to 12 s each on 16 vCPUs (AMD EPYC), summing to 32 s.", "Together these used 63 vCPU-minutes."]}}